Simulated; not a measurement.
{"formula": "Ag2HgGeSe2S2", "space_group": "C2", "property": "piezoelectric response", "method": {"name": "r²SCAN+rVV10, from the Berry phases and stresses of strained cells, the Born charges and the vibrations at Γ, at 0 K, with the response to a field in r²SCAN", "program": "dft", "known_error": "In our tests of r²SCAN on three crystals like wurtzite, d₃₃ was 2 to 20% from the measured one, and a soft crystal's coefficients, or those whose electrons' and atoms' parts largely cancel, can be much further off."}, "notes": ["The coefficients are the independent ones of one domain, in Voigt's notation, with x along a and y in the plane of a and b. e is for a held strain, and d for a free crystal.", "The values leave out spin–orbit coupling.", "The remaining notes are on the crystal's structure and ground state.", "r²SCAN+rVV10 puts Cu's and Ag's filled d levels too high, so such a compound's gap is typically 0.6 to 1.1 eV too narrow, and can close."], "caution": "Some of these results are doubtful; see the notes after them.", "values": {"largest_longitudinal_e_C_per_m2": 0.45, "largest_longitudinal_d_pC_per_N": 17.9, "largest_shear_d_pC_per_N": 35.2, "size_of_hydrostatic_d_pC_per_N": null, "largest_longitudinal_g_mV_m_per_N": 120, "largest_thickness_coupling_k2_percent": 2.6, "largest_shear_thickness_coupling_k2_percent": 14.6, "largest_clamped_film_e31f_C_per_m2": 0.73, "largest_harvesting_figure_GPa": 4.0, "e_C_per_m2": {"e14": 0.18, "e16": -0.22, "e21": 0.0, "e22": 0.28, "e23": 0.56, "e25": 0.37, "e34": -0.31, "e36": 0.47}, "d_pC_per_N": {"d14": 12.4, "d16": -11.5, "d21": -2.5, "d22": 4.6, "d23": 4.2, "d25": 29.7, "d34": -21.4, "d36": 23.9}, "elastic_constants_GPa": {"C11": 49.1, "C12": 31.3, "C13": 30.2, "C22": 51.7, "C23": 39.7, "C33": 70.6, "C44": 14.4, "C55": 11.5, "C66": 19.5, "C15": -4.9, "C25": -1.4, "C35": 5.2, "C46": 0.0}}, "structure": {"cell": {"a": 12.978, "b": 5.687, "c": 5.764, "beta": 115.45}, "sites": [["Ag", "4c", 0.2427, 0, 0.2915], ["Hg", "2a", 0, 0.3998, 0], ["Ge", "2b", 0, 0.9313, 0.5], ["Se", "4c", 0.1313, 0.1796, 0.829], ["S", "4c", 0.1072, 0.7241, 0.3598]], "relaxed_in": "r²SCAN+rVV10", "starting_structure": "a calculated one from the Open Quantum Materials Database"}, "ground_state": {"method": "r²SCAN+rVV10", "program": "dft", "energy_above_hull_meV_per_atom": 21, "magnetic_order": "none"}, "notes_on_the_results": {"notes": ["The longitudinal e is largest in size along (x, y, z) = (−0.66, 0.52, 0.54), at −0.45 C/m². Of that, +0.54 comes from the electrons with the atoms held, and −0.99 from the atoms' shifts.", "A plate's most nearly longitudinal thickness vibration has a coupling k² of up to 2.6%, with the plate's normal along (x, y, z) = (−0.69, 0.46, 0.55). Along it, the static permittivity with the cell held is 14.1, and the stiffness against stretching is 61 GPa. A shear thickness vibration's k² is up to 14.6%, with the normal along (x, y, z) = (−0.67, 0.00, 0.75). Its motion is along (x, y, z) = (0.00, 1.00, 0.00), with an e of 0.59 C/m² in size and a stiffness at zero field of 16.6 GPa. The static permittivity along that normal is 13.9.", "In a film that its substrate holds in the plane, the transverse coefficient e₃₁,f, which is the charge on its faces for a stretch in the plane, is up to 0.73 C/m² in size, with the film's normal along (x, y, z) = (−0.62, −0.62, 0.48). With that normal, e₃₁,f is −0.73 C/m² for a stretch along (x, y, z) = (−0.09, 0.66, 0.74), against −0.55 for one across that. Of the −0.73, +0.32 comes from the electrons with the atoms held, and −1.05 from the atoms' shifts. The harvesting figure e₃₁,f²/ε is up to 4.0 GPa, with the normal along (x, y, z) = (−0.69, 0.58, 0.43), where e₃₁,f is 0.72 C/m² in size and the film's relative permittivity is 14.7.", "In size, the largest longitudinal d is 17.9 pC/N, along (x, y, z) = (−0.56, −0.56, 0.61). The largest voltage coefficient g of a plate with electrodes on its faces, which is d over the free crystal's permittivity, both along its normal, is 120 mV m/N, along (x, y, z) = (−0.64, 0.53, 0.56). The largest shear coefficient of any cut is 35.2 pC/N in size, with the field along (x, y, z) = (−0.61, 0.00, 0.79), and the shear in a plane that contains the field. The hydrostatic coefficient is too unsure to count as a result, since a small error in the forces would change it by more than a quarter. For a field along the polar axis, in whichever sense gives the larger result, the least of the three principal strain coefficients is −14.4 pC/N.", "Those oversensitive figures came out as follows: the hydrostatic coefficient 6.3 pC/N.", "The remaining notes are on the crystal's structure and ground state.", "The crystal's relaxation moved far from the starting structure."]}, "run_times": {"this_property": ["r²SCAN+rVV10 finite-difference Γ-point phonons with their ground state (8 atoms, 200 k-points): 3.1 min on 16 vCPUs (AMD EPYC).", "r²SCAN DFPT permittivity and Born charges with their ground state (8 atoms, 200 k-points, further k-points of its own for the field's response): 72 s on 16 vCPUs (AMD EPYC).", "r²SCAN+rVV10 single point with Berry-phase polarisation, 9 runs (8 atoms, 8×8×8 k-mesh): 51 to 93 s each on 16 vCPUs (AMD EPYC), summing to 10 min.", "Together these used 3.9 vCPU-hours."]}}